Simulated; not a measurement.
{"formula": "KEu4F10", "space_group": "I4/m", "property": "magnetic ordering temperature, exchange couplings and magnons", "method": {"name": "r²SCAN+U (U = 5.4 eV on Eu) linear response, with a classical Monte Carlo", "program": "The DFT code and UppASD 6.0.2"}, "notes": ["These values belong to the calculated collinear order, which may well not be the real one, and another order would have others.", "The spins are turned slightly, with all the electrons free to relax, and the energy is mapped on E = −Σ J e·e over pairs of unit vectors, so a positive J favours parallel spins.", "The Curie–Weiss temperature is much rougher than an ordering temperature, and can have the wrong sign where couplings compete.", "A coupling's neighbours are the number of such pairs that an atom of its first site has, on average.", "The remaining notes are on the crystal's structure and ground state.", "r²SCAN puts Eu's filled 4f levels too high, which narrows the gap of a compound of divalent Eu or closes it, and its volume can be 5% too small.", "Without a U, r²SCAN can turn an insulating oxide or halide with moments into a metal.", "r²SCAN can choose the wrong magnetic order in a metal."], "caution": "Some of these results are doubtful; see the notes after them.", "structure": {"cell": {"a": 9.136, "c": 5.79}, "sites": [["K", "2a", 0, 0, 0], ["Eu", "8h", 0.2017, 0.3976, 0], ["F", "4d", 0, 0.5, 0.25], ["F", "16i", 0.1031, 0.2122, 0.2632]], "relaxed_in": "r²SCAN", "starting_structure": "a guess, made by putting other elements into another crystal's structure, and relaxing or resizing it with learned potentials"}, "values": {"curie_temperature_K": 8.9, "mean_field_temperature_K": 12, "curie_weiss_temperature_K": 12, "model_keeps_the_order": true, "magnon_bandwidth_meV": 1.3, "spin_wave_stiffness_meV_Å2": 2.7, "exchange_stiffness_pJ_per_m": 0.12, "mean_spins_with_what_they_induce_μB": {"Eu": 6.75}, "chief_couplings": [{"pair": "Eu–Eu", "distance_Å": 4.05, "neighbours": 2, "J_meV": 0.25}, {"pair": "Eu–Eu", "distance_Å": 4.07, "neighbours": 2, "J_meV": 0.32}, {"pair": "Eu–Eu", "distance_Å": 4.11, "neighbours": 4, "J_meV": 0.35}, {"pair": "Eu–Eu", "distance_Å": 4.13, "neighbours": 1, "J_meV": 0.25}, {"pair": "Eu–Eu", "distance_Å": 5.76, "neighbours": 3, "J_meV": 0.03}, {"pair": "Eu–Eu", "distance_Å": 5.79, "neighbours": 2, "J_meV": 0.04}]}, "ground_state": {"method": "r²SCAN", "program": "dft", "energy_above_hull_meV_per_atom": 0, "magnetic_order": "ferromagnetic", "kind_of_order_is_decided_in_this_method": false}, "notes_on_the_results": {"notes": ["An oxide or a halide without a gap is often a false metal, whose couplings can be far from the real crystal's.", "Europium's couplings are weak, so they can be sensitive to the PAW data, to the U, and to the orbitals on which that acts, which here are orthogonalised pseudo-atomic ones.", "In this calculation it is a metal.", "All of one atom's couplings add up to: Eu +3.01 meV. The model fades them out between 12 and 24 Å, and each sum is of the faded ones, though the chief couplings are given whole.", "In the model this order is stable against every small turn, so no spiral, canting or other order lies lower.", "The magnons are from linear spin-wave theory without anisotropy. The higher magnons would be broadened by the electrons' spin flips.", "The response is on a k-mesh of 360 points, with a smearing of 0.1 eV.", "A metal's distant couplings converge slowly. In our test on 142 metals of up to 16 atoms, by the force theorem, a k-mesh 1.5 times as fine, with the couplings faded out by 36 Å, changed the mean-field temperature by a median 1%. It changed those stiffnesses and magnon speeds that we would give as values by a median 3%, and one in ten by over 14%, and it reversed the order's stability against small turns in 9 of the metals.", "The remaining notes are on the crystal's structure and ground state.", "The magnetic order is undecided, since the lowest states are too close to rank with confidence.", "The ground state's Fermi level lies less than 0.1 eV below a gap of about 1.5 eV, with 1 hole between them for every 15 atoms."]}, "run_times": {"this_property": ["r²SCAN+U single point (15 atoms, 81 k-points, spin-polarised, light settings): 24 s on 4 vCPUs (Intel Xeon).", "r²SCAN+U single point with exchange couplings (15 atoms, 360 k-points, spin-polarised): 9.2 min on 8 vCPUs (Intel Xeon).", "UppASD, classical Heisenberg Monte Carlo temperature scan with the model's ground state and spin waves (4 spins and 1,924 couplings per cell, supercells of some thousands of spins): 1.8 min on 2 vCPUs (Intel Xeon).", "Together these used 79 vCPU-minutes."]}}